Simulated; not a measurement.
{"formula": "Ca4GdO(BO3)3", "space_group": "Cm", "property": "electric field gradients and quadrupole couplings", "method": {"name": "r²SCAN", "program": "dft", "known_error": "In our tests on 74 crystals, none a known magnet or with a U, 83 quadrupole couplings lay typically 10% from the measured ones, but small ones can be far off, and in four salts with nearly degenerate d orbitals Fe's Mössbauer splittings were mostly 1.6 to 3 times too large."}, "notes": ["The gradients are for atoms at rest. Vzz is the tensor's principal value of largest size. A coupling is the size of eQVzz/h, for the isotope's tabulated quadrupole moment Q (Stone, IAEA, INDC(NDS)-0833, 2021). A site's number counts its element's sites in the structure's order.", "Spin–orbit coupling is left out, which can move the gradients at and beside Gd. In our tests it moved some heavy elements' by next to nothing, and Bi's in Bi₂Se₃ by over half.", "The gradient at Gd is less sure than the known error says: in our tests on three metals, Gd's was 0.4 to 1.6 times the measured one.", "The gradients are those of the magnetic state, whose order, uneven filling of the orbitals or slight distortion can give a site a gradient or an asymmetry that the structure's symmetry forbids. Where it makes a site's atoms differ, the largest is given. An NQR line leaves out the hyperfine field of that order, which would split it.", "The remaining notes are on the crystal's structure and ground state.", "The gap in r²SCAN is typically 20 to 30% too narrow, by our tests.", "r²SCAN can choose the wrong magnetic order, or give one to a crystal that really has none."], "caution": "Some of these results are doubtful; see the notes after them.", "structure": {"cell": {"a": 8.077, "b": 15.998, "c": 3.552, "beta": 101.28}, "sites": [["Ca", "4b", 0, 0.1127, 0], ["Ca", "4b", 0.1227, 0.3175, 0.3293], ["Gd", "2a", 0.3592, 0, 0.6728], ["B", "2a", 0.7341, 0, 0.3733], ["B", "4b", 0.3093, 0.1944, 0.7549], ["O", "2a", 0.1855, 0, 0.0924], ["O", "2a", 0.5599, 0, 0.2765], ["O", "4b", 0.1521, 0.1718, 0.5572], ["O", "4b", 0.3201, 0.4253, 0.4214], ["O", "4b", 0.3279, 0.269, 0.9502], ["O", "4b", 0.4472, 0.1429, 0.7527]], "relaxed_in": "r²SCAN", "starting_structure": "a measured one from the Crystallography Open Database"}, "values": {"sites": {"Ca1": {"Vzz_1e21_V_per_m2": 2.63, "asymmetry": 0.28, "isotope": "43Ca", "quadrupole_coupling_size_MHz": 2.59, "highest_NQR_line_MHz": 0.55}, "Ca2": {"Vzz_1e21_V_per_m2": -1.11, "asymmetry": 1.0, "isotope": "43Ca", "quadrupole_coupling_size_MHz": 1.09, "highest_NQR_line_MHz": 0.209}, "Gd": {"Vzz_1e21_V_per_m2": -18.0, "asymmetry": 0.62, "isotope": "155Gd", "quadrupole_coupling_size_MHz": 553, "highest_NQR_line_MHz": 293}, "B1": {"Vzz_1e21_V_per_m2": 2.75, "asymmetry": 0.04, "Vzz_axis": "along c", "isotope": "11B", "quadrupole_coupling_size_MHz": 2.7, "highest_NQR_line_MHz": 1.35}, "B2": {"Vzz_1e21_V_per_m2": 2.69, "asymmetry": 0.09, "Vzz_axis": "at 89° to its shortest bond (to O)", "isotope": "11B", "quadrupole_coupling_size_MHz": 2.64, "highest_NQR_line_MHz": 1.32}, "O1": {"Vzz_1e21_V_per_m2": -0.74, "asymmetry": 0.64, "isotope": "17O", "quadrupole_coupling_size_MHz": 0.456, "highest_NQR_line_MHz": 0.128}, "O2": {"Vzz_1e21_V_per_m2": -5.76, "asymmetry": 0.78, "isotope": "17O", "quadrupole_coupling_size_MHz": 3.56, "highest_NQR_line_MHz": 0.977}, "O3": {"Vzz_1e21_V_per_m2": -5.76, "asymmetry": 0.58, "isotope": "17O", "quadrupole_coupling_size_MHz": 3.57, "highest_NQR_line_MHz": 1.01}, "O4": {"Vzz_1e21_V_per_m2": -5.96, "asymmetry": 0.58, "isotope": "17O", "quadrupole_coupling_size_MHz": 3.69, "highest_NQR_line_MHz": 1.05}, "O5": {"Vzz_1e21_V_per_m2": -5.26, "asymmetry": 0.65, "isotope": "17O", "quadrupole_coupling_size_MHz": 3.26, "highest_NQR_line_MHz": 0.914}, "O6": {"Vzz_1e21_V_per_m2": -5.08, "asymmetry": 0.93, "isotope": "17O", "quadrupole_coupling_size_MHz": 3.15, "highest_NQR_line_MHz": 0.842}}}, "ground_state": {"method": "r²SCAN", "program": "dft", "energy_above_hull_meV_per_atom": 0, "magnetic_order": "antiferromagnetic"}, "notes_on_the_results": {"notes": ["By Löwdin's projections, B1's p orbital along the axis of Vzz holds 0.55 electrons, and the two across it 0.65 each on average; B2's p orbital along the axis of Vzz holds 0.56 electrons, and the two across it 0.65 each on average. These counts move charge from anions to cations, so they compare only between sites with like neighbours, and to about 0.03 electron. In our tests an imbalance of under 0.2 electron followed the gradient poorly.", "Where the asymmetry is near 1, Vzz's sign and axis say little."]}, "run_times": {"this_property": ["r²SCAN single point with electric field gradients (36 atoms, 96 k-points, spin-polarised): 56 s on 16 vCPUs (AMD EPYC).", "r²SCAN single point (36 atoms, 96 k-points, spin-polarised): 1.7 min on 16 vCPUs (AMD EPYC).", "Together these used 42 vCPU-minutes."]}}